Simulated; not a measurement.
{"material": "Ru(0001) on PbF₂(111) (fluorite structure)", "family": "metal films on oxides and halides", "design": {"metal": "Ru(0001)", "substrate": "PbF2(111)"}, "interface": "Ru(0001) on PbF₂(111) (fluorite structure)", "metal_structure": "hcp", "model": "A clean film on a clean face, at 0 K. It is strained to a common cell with at least six of its atoms to a layer, and never to a smaller one or a multiple of that, even where the two lattices match, so it usually meets the face at many different sites. The work of adhesion is the work to part them, or twice the metal's surface energy if that is less. The contact angle follows from it by the Young–Dupré equation.", "method": "r²SCAN+rVV10 with PAW at 450 eV, in the DFT code. The learned potential PET-MAD searched for the face's reconstruction and the film's placing, and DFT relaxed the lowest that it found, with the ceramic's lower half held and the film's outer layers rigid. There is no dipole correction. Each material's crystal and surface energy, and an insulator's band edges, were calculated once beforehand, and aren't among this design's timed runs.", "check_against_measurements": {"summary": "The work of adhesion was compared with published wetting, mostly read at second hand (Harding 1970, Ogino 1973, Li 1992, Gladkikh 2015, and others). Nearly all is of liquid drops, whose works were divided by 0.78, the median ratio of the liquids' measured tensions to the calculated surface energies. On 46 pairs, changes were 0.73 J/m² off, against 0.84 for predicting none, but changes of substrate alone were no better than predicting none, and Fe, Co and Ni on silica came out about 1 J/m² too low. So the least change is supported only for a change of metal. A single contact angle, fitted to all pairs, does better, at 0.60. Pairs that reacted in the laboratory were left out, though some are allowed here, such as Ti on MgO. The angle was not scored, and the height and the barrier are unchecked. Three pairs that were found later, on Y₂O₃ and BaTiO₃, were missed by 0.4 to 0.6 J/m², and leave those figures nearly as they are. Only 16 of the listed crystals were compared, so the rest are unchecked, as are films of Sb, Bi and compounds.", "properties": {"work of adhesion": {"bar": "missed, with an error in a change of 0.73 J/m² where at most 0.45 was allowed, and 73% of signs right where 80% were needed", "least_change_taken_as_resolved": "0.8 J/m²"}}, "failed": {"a work of adhesion's change between two substrates": "an error in a change of 0.68 J/m², against a bar of 0.45 and 0.60 for predicting no change"}}, "warnings": ["There is no spin–orbit coupling, which weakens the bonds of metallic bismuth, and lowers the conduction edge of a compound of lead or bismuth."], "work_of_adhesion_J_per_m2": 0.9, "work_to_part_J_per_m2": 0.9, "work_to_part_before_sides_relax_J_per_m2": 1.06, "work_to_part_by_PET_MAD_J_per_m2": 0.51, "given_back_as_sides_relax_J_per_m2": {"film": 0.03, "ceramic": 0.13}, "contact_angle_degrees": 136, "metal_surface_energy_J_per_m2": 3.24, "ceramic_surface_energy_mean_of_both_faces_J_per_m2": 0.38, "first_layer_above_highest_ceramic_atom_angstrom": 2.21, "first_layer_to_nearest_ceramic_atom": {"Ru–F": {"least_angstrom": 2.24, "mean_angstrom": 2.77, "film_atoms": 7, "film_atoms_near_the_least": 3, "near_means_within_angstrom": 0.35}, "Ru–Pb": {"least_angstrom": 3.16, "mean_angstrom": 3.43, "film_atoms": 7, "film_atoms_near_the_least": 3, "near_means_within_angstrom": 0.35}}, "in_the_top_angstrom_of_a_cell_of_the_bare_face": "1 F and 1 Pb", "area_angstrom2": 45.1, "film_principal_strains": [0.0116, 0.0116], "angle_as_laid_between_film_shortest_in_plane_bond_and_face_shortest_repeat_degrees": 10.9, "k_mesh": [4, 4, 1], "electron_barrier_with_HSE06_edges_eV": 2.43, "ceramic_HSE06_gap_on_its_mesh_eV": 5.75, "barrier_range_over_the_middle_atoms_eV": 0.18, "barrier_definition": "The bulk's HSE06 conduction edge, lined up on the electrostatic potential at the slab's middle atoms, less the slab's r²SCAN+rVV10 Fermi level. The range is the span of those atoms' line-ups. That span is between single sites of a thin, relaxed slab, and isn't the mean's error. In 173 test designs the innermost atoms alone moved the mean by at most about 0.25 eV.", "bulk_HSE06_and_r2SCAN_edges_seconds_on_16_CPUs": 18, "crystals": ["PbF₂ is indexed in Fm-3m, with a = 5.891 Å, as DFT relaxed it. It started from the Crystallography Open Database's entry 9014557, which PET-MAD relaxed first."], "structure_relaxed_by_PET_MAD": {"cell_angstrom": [[-6.248, 3.607, 0.0], [-6.248, -3.607, 0.0], [0.0, 0.0, 27.883]], "elements": ["F", "F", "F", "Pb", "Pb", "Pb", "F", "F", "F", "F", "F", "F", "Pb", "Pb", "Pb", "F", "F", "F", "F", "F", "F", "Pb", "Pb", "Pb", "F", "F", "F", "Ru", "Ru", "Ru", "Ru", "Ru", "Ru", "Ru", "Ru", "Ru", "Ru", "Ru", "Ru", "Ru", "Ru", "Ru", "Ru", "Ru", "Ru", "Ru", "Ru", "Ru", "Ru", "Ru", "Ru", "Ru", "Ru", "Ru", "Ru"], "positions_angstrom": [[-4.167, 2.404, 5.5], [-6.25, -1.204, 5.5], [-8.332, 2.404, 5.5], [-6.252, 1.2, 6.155], [-2.087, 1.2, 6.155], [-10.418, 1.2, 6.155], [-8.332, -0.001, 7.05], [-4.167, -0.001, 7.05], [-6.249, 3.606, 7.05], [-6.25, 1.201, 8.611], [-2.085, 1.201, 8.611], [-10.416, 1.201, 8.611], [-8.331, -0.0, 9.525], [-4.165, -0.0, 9.525], [0.0, 0.0, 9.525], [-4.171, 2.417, 10.421], [-6.251, -1.207, 10.419], [-8.32, 2.412, 10.422], [-8.331, 0.024, 12.141], [-4.174, 0.016, 12.114], [-6.254, 3.634, 12.219], [-4.145, 2.461, 13.001], [-6.283, -1.175, 12.996], [-2.067, -1.218, 13.008], [-5.976, 1.159, 13.833], [-2.293, 1.03, 13.826], [-10.489, 1.497, 13.834], [-9.808, -0.443, 16.083], [-12.512, 0.068, 16.077], [-14.307, -2.015, 16.088], [-15.143, 0.62, 16.0], [-16.966, -1.538, 16.002], [-17.922, 1.119, 16.002], [-13.419, 2.666, 16.084], [-15.789, -2.494, 18.12], [-12.195, 1.622, 18.104], [-14.009, -0.433, 18.105], [-14.896, 2.12, 18.116], [-16.674, 0.07, 18.037], [-11.322, -0.978, 18.103], [-19.338, 0.586, 18.118], [-9.832, -0.445, 20.255], [-12.509, 0.07, 20.255], [-14.294, -1.991, 20.255], [-15.187, 0.586, 20.255], [-16.972, -1.475, 20.255], [-17.865, 1.101, 20.255], [-13.402, 2.647, 20.255], [-15.782, -2.506, 22.383], [-12.212, 1.616, 22.383], [-13.997, -0.445, 22.383], [-14.89, 2.132, 22.383], [-16.675, 0.07, 22.383], [-11.319, -0.96, 22.383], [-19.352, 0.586, 22.383]]}, "structure_relaxed_by_DFT": {"cell_angstrom": [[-6.248, 3.607, 0.0], [-6.248, -3.607, 0.0], [0.0, 0.0, 27.883]], "elements": ["F", "F", "F", "Pb", "Pb", "Pb", "F", "F", "F", "F", "F", "F", "Pb", "Pb", "Pb", "F", "F", "F", "F", "F", "F", "Pb", "Pb", "Pb", "F", "F", "F", "Ru", "Ru", "Ru", "Ru", "Ru", "Ru", "Ru", "Ru", "Ru", "Ru", "Ru", "Ru", "Ru", "Ru", "Ru", "Ru", "Ru", "Ru", "Ru", "Ru", "Ru", "Ru", "Ru", "Ru", "Ru", "Ru", "Ru", "Ru"], "positions_angstrom": [[-4.167, 2.404, 5.5], [-6.25, -1.204, 5.5], [-8.332, 2.404, 5.5], [-6.252, 1.2, 6.155], [-2.087, 1.2, 6.155], [-10.418, 1.2, 6.155], [-8.332, -0.001, 7.05], [-4.167, -0.001, 7.05], [-6.249, 3.606, 7.05], [-6.25, 1.201, 8.611], [-2.085, 1.201, 8.611], [-10.416, 1.201, 8.611], [-8.331, 0.0, 9.525], [-4.165, 0.0, 9.525], [0.0, 0.0, 9.525], [-4.178, 2.417, 10.39], [-6.252, -1.213, 10.39], [-8.322, 2.415, 10.386], [-8.336, 0.025, 12.063], [-4.174, 0.024, 12.06], [-6.255, 3.632, 12.202], [-4.139, 2.464, 12.984], [-6.303, -1.167, 12.984], [-2.071, -1.225, 12.992], [-5.928, 1.139, 13.791], [-2.335, 0.996, 13.791], [-10.506, 1.567, 13.801], [-9.797, -0.445, 16.032], [-12.512, 0.057, 16.035], [-14.301, -2.039, 16.034], [-15.14, 0.595, 15.974], [-16.973, -1.543, 15.976], [-17.911, 1.114, 15.974], [-13.431, 2.657, 16.033], [-15.783, -2.519, 18.053], [-12.213, 1.604, 18.057], [-13.999, -0.458, 18.056], [-14.892, 2.118, 18.049], [-16.676, 0.056, 18.0], [-11.321, -0.974, 18.056], [-19.354, 0.572, 18.052], [-9.833, -0.453, 20.156], [-12.511, 0.062, 20.156], [-14.296, -1.999, 20.156], [-15.188, 0.578, 20.156], [-16.974, -1.483, 20.156], [-17.866, 1.093, 20.156], [-13.403, 2.639, 20.156], [-15.784, -2.514, 22.284], [-12.213, 1.608, 22.284], [-13.998, -0.453, 22.284], [-14.891, 2.124, 22.284], [-16.676, 0.062, 22.284], [-11.321, -0.968, 22.284], [-19.354, 0.578, 22.284]]}, "notes_on_the_results": {"warnings": ["The ceramic's top, from which the height is taken, is at its highest F, and 0.25 Å above the bare face's. Of the atoms in its outer 1 Å, 3 of 3 F have risen by 0.24 to 0.25 Å and 1 of 3 Pb has risen by 0.10 Å. The rest have kept their heights within 0.1 Å.", "The ceramic itself would cleave for less than the work of adhesion, at 0.75 J/m²."]}, "run_times": ["search of a film's placings with PET-MAD (55 atoms): 72 s on 16 vCPUs (AMD EPYC).", "r²SCAN+rVV10 relaxation of a slab, 5 runs (27 to 55 atoms): 19 to 172 s each on 16 vCPUs (AMD EPYC, Intel Xeon).", "r²SCAN+rVV10 levels of a slab (55 atoms): 33 s on 16 vCPUs (AMD EPYC)."]}